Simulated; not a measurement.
{"title": "Dissociative adsorption, on bare Cu(111): CoCp₂ dissociates at its bond to Cp", "sort": "dissociative adsorption", "process": "Steps of this sort occur in chemical vapour and atomic layer deposition. These molecules and this surface are one of many combinations that were calculated for comparison, and need not be a working process.", "equation": "CoCp₂ → Co(C₅H₅)* + C₅H₅*", "notation": "A star marks what is bound to the surface. Cp is cyclopentadienyl.", "surface": "bare Cu(111)", "molecules": ["CoCp₂, bis(cyclopentadienyl)cobalt"], "series": [{"series": "on several surfaces: CoCp₂ dissociates at its bond to Cp", "what_changes": "the surface", "here": "bare Cu(111)"}, {"series": "on bare Cu(111): M(C₅H₅)₂ dissociates at its bond to Cp", "what_changes": "the central atom M", "here": "Co"}], "method": {"slab": "The slab was cut from the bulk crystal, with 4 atomic layers. The lowest 2 are held at the bulk's places. The cell has r²SCAN+rVV10's own lattice constants. For this record DFT relaxed all but the 32 held atoms of the slab's 64 (Cu₆₄), in a periodic cell of 10.07 by 10.07 Å at 120° (0.88 nm²) that is 25 Å high.", "dft": "Plane-wave PAW DFT in our DFT code, with a cutoff of 510 eV (around which the plane waves fade out), a 4×4 mesh of k-points shifted from Γ by 0.5 and 0.5 of a step, Gaussian smearing of 0.2 eV and a dipole correction. Each gas is one molecule in a box, at the same cutoff. Structures were converged on r²SCAN+rVV10's own forces, to 0.03 eV/Å unless a doubt says otherwise, by our optimiser, in which a learned potential only chooses the next point. Each energy is then a single point with a search for lower electronic states, magnetic ones included. The values in rev-vdW-DF2 and RPBE are such single points on r²SCAN+rVV10's structures, and not those methods' own minima or saddles. RPBE has no dispersion term, so can put a state that dispersion binds, as it does a large adsorbed molecule, far too high.", "search": "Paths were searched with the potential PET-MAD (PET-MAD-S 1.6, learned from r²SCAN without spin), with D3(BJ) added. From 4 choices of reacting atoms it relaxed 336 poses with the bonds half made, tried to climb from 48 of them to saddles, and drove the bonds from 30 other starts, and found 28 paths, repeats included. The choices were of these sorts: over one Cu atom; with the molecule's Co brought to a Cu atom bonded to nine Cu, and its C to a Cu atom bonded to nine Cu. A second learned potential made 186 further searches for saddles and relaxed 200 poses of the adsorbed gas. The path that is given began as the second potential's proposal. 8 of the lowest paths were then tried in DFT. The record gives one that runs downhill from the gas if there is one, and otherwise the lowest, preferring those without side reactions. Each saddle has a negative curvature in DFT, and was followed down on both sides. A lower path, or another reaction altogether, may exist. Any barrier between the gas and the path's start wasn't searched for in DFT.", "zero_point_terms": "They are harmonic, from the vibrations of 13 atoms at and around the reacting bonds, with all the others held. Each is for r²SCAN+rVV10's own states, and needn't suit a method whose value is between others. None is given for a value whose free molecule isn't wholly among those atoms. ", "warnings": "The optimiser's points go through the program's interface for dynamics, which can warn of a trajectory's energy whenever the search jumps to an unrelated structure. A real change of electronic state at a given structure shows against its single point, and is then listed as a doubt."}, "known_errors": ["This sort of step missed our check against measurements. Against 10 barriers from the gas to the dissociation of H₂, CH₄ and NH₃ on elemental metals, derived from experiments, r²SCAN+rVV10 was off by 0.34 eV on average (55% of their mean size), and too low in 9. Of 24 differences over 0.3 eV between those cases, r²SCAN+rVV10 had the right sign in 24, and was off by 0.26 eV (35%) on average. Most of the references are for a rigid face, where ours relaxes. That of H₂ on Ru is on the way in from the gas, where ours is a later saddle. No precursor was checked.", "In 97 random steps of this kind, searched with one potential, a second search with twice the tries found a path more than 0.1 eV lower, or one with no barrier, in 16, where barriers averaged 0.9 eV. Three slower ones hadn't ended, and neither search can find a mechanism that wasn't among its routes.", "On our structures, mostly of non-metals, VASP's single points repeated 133 of r²SCAN+rVV10's barriers to 0.008 eV on average (1% of their mean size), and 159 reaction energies to 0.012 eV (1%). A finer k-mesh moved such values by under 0.01 eV on average (under 1%), and by 0.17 eV at most.", "Energies are electronic ones, extrapolated to no smearing, with no zero-point, thermal or entropy terms and no spin–orbit coupling. They hold for this slab and coverage, and the slab's size wasn't varied for this case."], "doubts": ["Some of these results are doubtful; see the notes after them."], "reacting_bonds": {"site_and_mechanism": "with the molecule's Co brought to a Cu atom bonded to nine Cu, and its C to a Cu atom bonded to nine Cu (as the search began, since a pair that it drew together doesn't meet on the path)", "bonds_to_break": ["Co65–C66", "Co65–C67", "Co65–C68", "Co65–C69", "Co65–C70"], "pairs_that_the_search_drew_together": ["Co65–Cu60", "C66–Cu59"]}, "outcome": "One saddle was found on the path.", "values": [{"quantity": "barrier", "definition": "The energy of the saddle less that of the path's start.", "eV": {"r²SCAN+rVV10": 1.29, "rev-vdW-DF2": 1.82, "RPBE": 2.2}, "agreement": "The slab's 2 methods with dispersion span 0.53 eV, or 41% of r²SCAN+rVV10's value.", "zero_point_term_to_add_eV": {"r²SCAN+rVV10": -0.12}}, {"quantity": "saddle's energy from the gas", "definition": "The energy of the saddle less that of the reactants apart. It's negative where the saddle lies below the gas's level.", "eV": {"r²SCAN+rVV10": 0.15, "rev-vdW-DF2": 0.75, "RPBE": 2.23}, "agreement": "The slab's 2 methods with dispersion agree on the sign, and span 0.60 eV, or 400% of r²SCAN+rVV10's value. RPBE, without dispersion, has the same sign as r²SCAN+rVV10."}, {"quantity": "reverse barrier", "definition": "The energy of the saddle less that of the path's end.", "eV": {"r²SCAN+rVV10": 1.71, "rev-vdW-DF2": 1.61, "RPBE": 1.17}, "agreement": "The slab's 2 methods with dispersion span 0.10 eV, or 6% of r²SCAN+rVV10's value.", "zero_point_term_to_add_eV": {"r²SCAN+rVV10": -0.07}}, {"quantity": "adsorption energy", "definition": "The energy of the path's start less that of the reactants apart. It's negative where the gas binds, before it reacts. Only places near the reacting sites were searched.", "eV": {"r²SCAN+rVV10": -1.14, "rev-vdW-DF2": -1.07, "RPBE": 0.03}, "agreement": "The slab's 2 methods with dispersion agree on the sign, and span 0.07 eV, or 6% of r²SCAN+rVV10's value."}, {"quantity": "reaction energy", "definition": "The energy of the path's end less that of the reactants apart. It's negative where the step releases energy. The product is the minimum in which this path ends, and may not be the lowest.", "eV": {"r²SCAN+rVV10": -1.55, "rev-vdW-DF2": -0.87, "RPBE": 1.07}, "agreement": "The slab's 2 methods with dispersion agree on the sign, and span 0.68 eV, or 44% of r²SCAN+rVV10's value. RPBE, without dispersion, has the opposite sign to r²SCAN+rVV10."}, {"quantity": "reaction energy to the lowest product found", "definition": "The same equation's energy, to the lowest product of a separate search over sites and conformers, which a learned potential proposed and DFT relaxed. No path to that product was calculated. This case's series take this value. Its route or site, before it relaxed: with the molecule's Co brought to a Cu atom bonded to nine Cu, and its C to a Cu atom bonded to nine Cu. In it Co65 is bonded to C68, C69, C66, C70, C67, Cu57, Cu56 and Cu53; C76 is bonded to H81, C80, C77 and Cu59; C77 is bonded to H82, C78, C76 and Cu64; C78 is bonded to H83, C77 and C79; C79 is bonded to H84, C78, C80 and Cu63; C80 is bonded to H85, C76, C79 and Cu59.", "eV": {"r²SCAN+rVV10": -1.71, "rev-vdW-DF2": -1.1, "RPBE": 0.75}, "agreement": "The slab's 2 methods with dispersion agree on the sign, and span 0.61 eV, or 36% of r²SCAN+rVV10's value. RPBE, without dispersion, has the opposite sign to r²SCAN+rVV10."}], "notes": ["No rate is given, since the barrier or the vibrations that were calculated don't support one."], "states": {"about": "All of these are r²SCAN+rVV10's, unless a key names another method. An atom's number is its place in the cell, and a bonded neighbour is any atom within about 1.3 times the sum of the covalent radii, which at a saddle can be a mere contact. Energies count from the surface before the step, with any arriving gas far away. An imaginary wavenumber is from DFT's curvature along a direction that the optimiser's model gave, so its size is a lower limit. Atoms' moments are Hirshfeld's. Where a molecule has no bound empty level, its LUMO is a state of its box. A d band's centre is taken from 10 eV below the Fermi level to 5 eV above. The dipole is the whole cell's, and is positive where its positive end is on top.", "in_order": [{"state": "the surface before the step", "is": "a minimum", "bonded_neighbours_Å": {"Cu59": "9 Cu at 2.50 to 2.52", "Cu60": "9 Cu at 2.50 to 2.52"}, "bader_charges_e": {"Cu59": -0.03, "Cu60": -0.03}, "work_function_eV": 4.93, "d_band_centres_from_the_fermi_level_eV": {"Cu59": -2.64, "Cu60": -2.64}, "dipole_e_Å": 0.0}, {"state": "the arriving gas", "is": "a molecule of CoC₁₀H₁₀", "lengths_Å": {"Co65–C66": 2.12, "Co65–C67": 2.06, "Co65–C68": 2.12, "Co65–C69": 2.09, "Co65–C70": 2.07}, "bonded_neighbours_Å": {"Co65": "10 C at 2.06 to 2.12", "C66": "H71 1.08, C70 1.41, C67 1.43, Co65 2.12", "C67": "H72 1.08, C66 1.43, C68 1.43, Co65 2.06", "C68": "H73 1.08, C69 1.41, C67 1.43, Co65 2.12", "C69": "H74 1.08, C68 1.41, C70 1.44, Co65 2.09", "C70": "H75 1.08, C66 1.41, C69 1.44, Co65 2.07"}, "bader_charges_e": {"Co65": 0.79, "C66": -0.1, "C67": -0.14, "C68": -0.1, "C69": -0.12, "C70": -0.13}, "moments_muB": {"molecule": 1.0, "Co65": 0.81}, "homo_lumo_gap_eV": {"r²SCAN+rVV10": 0.87}}, {"state": "the path's start", "is": "a minimum", "energy_eV": -1.14, "lengths_Å": {"Co65–C66": 2.08, "Co65–C67": 2.05, "Co65–C68": 2.07, "Co65–C69": 2.06, "Co65–C70": 2.05, "Co65–Cu60": 4.77, "C66–Cu59": 2.85}, "bonded_neighbours_Å": {"Cu59": "9 Cu at 2.50 to 2.55", "Cu60": "9 Cu at 2.50 to 2.55", "Co65": "10 C at 2.05 to 2.08", "C66": "H71 1.08, C67 1.43, C70 1.43, Co65 2.08", "C67": "H72 1.08, C66 1.43, C68 1.43, Co65 2.05", "C68": "H73 1.08, C69 1.42, C67 1.43, Co65 2.07", "C69": "H74 1.08, C68 1.42, C70 1.43, Co65 2.06", "C70": "H75 1.08, C66 1.43, C69 1.43, Co65 2.05"}, "bader_charges_e": {"Cu59": 0.0, "Cu60": 0.0, "Co65": 0.78, "C66": -0.12, "C67": -0.12, "C68": -0.12, "C69": -0.12, "C70": -0.12, "sum over the atoms from the gas": 0.3}, "moments_muB": {"cell": 0.58, "Cu59": 0.01, "Cu60": 0.01, "Co65": 0.48, "C66": 0.01, "C67": -0.01, "C68": 0.0, "C69": 0.0, "C70": -0.01}, "work_function_eV": 2.93, "dipole_e_Å": 0.98}, {"state": "the saddle", "is": "a saddle", "energy_eV": 0.15, "lengths_Å": {"Co65–C66": 3.54, "Co65–C67": 2.36, "Co65–C68": 2.06, "Co65–C69": 3.24, "Co65–C70": 3.94, "Co65–Cu60": 3.74, "C66–Cu59": 2.23}, "imaginary_wavenumber_per_cm": 39, "bonded_neighbours_Å": {"Cu59": "C66 2.23, 9 Cu at 2.49 to 2.63", "Cu60": "C68 2.22, 9 Cu at 2.48 to 2.63", "Co65": "C68 2.06, C80 2.12, C79 2.12, C76 2.13, C77 2.15, C78 2.15, C67 2.36", "C66": "H71 1.08, C67 1.42, C70 1.43, Cu59 2.23", "C67": "H72 1.09, C66 1.42, C68 1.45, Co65 2.36", "C68": "H73 1.12, C69 1.43, C67 1.45, Co65 2.06, Cu60 2.22", "C69": "H74 1.08, C70 1.41, C68 1.43", "C70": "H75 1.08, C69 1.41, C66 1.43"}, "bader_charges_e": {"Cu59": 0.12, "Cu60": 0.1, "Co65": 0.74, "C66": -0.11, "C67": -0.2, "C68": -0.31, "C69": -0.09, "C70": -0.1, "sum over the atoms from the gas": -0.28}, "moments_muB": {"cell": 2.19, "Cu59": 0.0, "Cu60": 0.0, "Co65": 1.9, "C66": 0.02, "C67": 0.01, "C68": 0.03, "C69": 0.02, "C70": 0.0}, "work_function_eV": 4.13, "dipole_e_Å": 0.4}, {"state": "the path's end", "is": "a minimum", "energy_eV": -1.55, "lengths_Å": {"Co65–C66": 4.38, "Co65–C67": 4.38, "Co65–C68": 3.96, "Co65–C69": 5.26, "Co65–C70": 3.95, "Co65–Cu60": 3.49, "C66–Cu59": 2.91}, "bonded_neighbours_Å": {"Cu59": "C67 2.18, 9 Cu at 2.49 to 2.64", "Cu60": "9 Cu at 2.48 to 2.56", "Co65": "C77 2.15, C78 2.15, C80 2.15, C79 2.16, C76 2.16, Cu49 2.38, Cu64 2.38, Cu61 2.43", "C66": "H71 1.08, C70 1.42, C67 1.44, Cu54 2.18", "C67": "H72 1.08, C68 1.42, C66 1.44, Cu59 2.18", "C68": "H73 1.08, C67 1.42, C69 1.42", "C69": "H74 1.08, C68 1.42, C70 1.42, Cu55 2.15", "C70": "H75 1.08, C66 1.42, C69 1.42"}, "bader_charges_e": {"Cu59": 0.12, "Cu60": 0.04, "Co65": 0.46, "C66": -0.14, "C67": -0.14, "C68": -0.12, "C69": -0.14, "C70": -0.12, "sum over the atoms from the gas": -0.31}, "moments_muB": {"cell": 1.69, "Cu59": 0.0, "Cu60": -0.01, "Co65": 1.6, "C66": 0.0, "C67": 0.0, "C68": 0.0, "C69": 0.0, "C70": 0.0}, "work_function_eV": 4.2, "dipole_e_Å": 0.37, "other_bonds_since_the_reactants": "Cu49–Co65, Cu54–C66, Cu55–C69, Cu59–C67, Cu61–Co65 and Cu64–Co65 formed"}]}, "structures": {"about": "Positions in Å of the reacting groups and the atoms that hold them, with the vacuum along +z. The slab is periodic in its plane, so two bonded atoms may be printed a cell apart. The minima and saddles are r²SCAN+rVV10's.", "the path's start": "Cu49 10.06 5.82 12.15; Cu54 6.28 -0.73 12.13; Cu55 5.01 1.45 12.13; Cu59 7.56 1.45 12.14; Cu60 6.28 3.66 12.14; Cu61 7.54 5.83 12.14; Cu64 8.81 3.64 12.13; Co65 6.44 2.20 16.68; C66 7.30 1.36 14.98; C67 7.48 2.77 15.02; C68 6.19 3.39 15.01; C69 5.21 2.36 15.03; C70 5.90 1.10 15.04; H71 8.08 0.61 15.00; H72 8.43 3.29 15.02; H73 6.00 4.45 15.04; H74 4.14 2.50 15.06; H75 5.43 0.13 15.06; C76 7.53 2.76 18.31; C77 6.25 3.40 18.35; C78 5.26 2.38 18.37; C79 5.93 1.12 18.34; C80 7.33 1.35 18.35; H81 8.49 3.26 18.26; H82 6.08 4.46 18.32; H83 4.19 2.54 18.35; H84 5.44 0.15 18.32; H85 8.10 0.59 18.31", "the saddle": "Cu49 10.06 5.82 12.13; Cu54 6.28 -0.75 12.12; Cu55 4.99 1.44 12.26; Cu59 7.59 1.41 12.22; Cu60 6.27 3.69 12.13; Cu61 7.56 5.85 12.14; Cu64 8.83 3.65 12.10; Co65 7.27 4.67 15.60; C66 7.21 1.33 14.42; C67 7.49 2.72 14.29; C68 6.23 3.43 14.33; C69 5.19 2.45 14.48; C70 5.79 1.18 14.53; H71 7.94 0.57 14.65; H72 8.49 3.16 14.29; H73 6.04 4.52 14.17; H74 4.15 2.67 14.67; H75 5.29 0.25 14.77; C76 8.94 5.96 15.83; C77 7.77 6.76 15.66; C78 6.87 6.47 16.72; C79 7.48 5.49 17.55; C80 8.77 5.18 17.01; H81 9.80 5.96 15.18; H82 7.60 7.46 14.85; H83 5.90 6.91 16.87; H84 7.05 5.05 18.43; H85 9.48 4.49 17.43", "the path's end": "Cu49 10.09 5.81 12.12; Cu54 6.30 -0.76 12.19; Cu55 4.94 1.51 12.18; Cu59 7.59 1.46 12.19; Cu60 6.30 3.67 12.15; Cu61 7.54 5.82 12.19; Cu64 8.82 3.62 12.12; Co65 8.90 5.03 14.04; C66 6.61 -0.29 14.30; C67 7.33 0.96 14.30; C68 6.37 2.01 14.32; C69 5.06 1.43 14.32; C70 5.22 0.01 14.31; H71 7.05 -1.25 14.53; H72 8.38 1.06 14.53; H73 6.59 3.05 14.47; H74 4.15 1.95 14.56; H75 4.43 -0.71 14.46; C76 9.89 5.79 15.81; C77 8.50 6.08 15.87; C78 7.79 4.85 15.87; C79 8.74 3.80 15.80; C80 10.04 4.38 15.75; H81 10.69 6.51 15.83; H82 8.05 7.06 15.92; H83 6.72 4.75 15.93; H84 8.53 2.74 15.82; H85 10.97 3.84 15.67"}, "notes_on_the_results": {"doubts": ["One of the potential's lowest adsorbed complexes reacted as DFT relaxed it, by this step or another, so there may be a way with no barrier, or a deeper well before the saddle.", "At the saddle none of the step's own bonds is clearly forming or breaking: each is either well beyond a bond's length or little changed by the unstable mode, in which Co65 moves most. So it's either a very loose saddle or that of another motion on the way, such as a group's turning. Values that rest on it are this path's, and a better path may lie lower."]}, "run_times": ["search for the step's paths with the learned potential PET-MAD and D3(BJ), 2 runs (85 atoms): 5,568 to 6,775 s each on 16 vCPUs (AMD EPYC, Intel Xeon).", "first guesses at the step's saddles with the learned potential PET-MAD and D3(BJ), 2 runs (85 atoms): 538 to 579 s each on 16 vCPUs (AMD EPYC).", "searches for saddles and their ends with a learned potential, and not DFT, 6 runs (85 atoms): 42 to 722 s each on one shared H100.", "turning groups about their bonds, with no energies, 2 runs: 2 s each on 4 vCPUs (AMD EPYC, Intel Xeon).", "relaxations with a learned potential, and not DFT, 3 runs (85 atoms): 29 to 41 s each on one shared H100.", "checks of the proposed structures with the learned potential PET-MAD and D3(BJ), 3 runs (85 atoms): 26 to 226 s each on 8 vCPUs (AMD EPYC).", "r²SCAN+rVV10 relaxation in our DFT code, with the learned potential PET-MAD choosing the steps (64 atoms): 72 s on 16 vCPUs (AMD EPYC).", "r²SCAN+rVV10 single point in our DFT code, with a search for lower electronic states (64 atoms): 537 s on 16 vCPUs (AMD EPYC).", "r²SCAN+rVV10 relaxation of a molecule in our DFT code, with the learned potential PET-MAD choosing the steps (21 atoms): 68 s on 16 vCPUs (AMD EPYC).", "r²SCAN+rVV10 single point of a molecule in our DFT code, with a search for lower electronic states (21 atoms): 27 s on 16 vCPUs (AMD EPYC).", "r²SCAN+rVV10 search for saddles and their ends in our DFT code, with the learned potential PET-MAD choosing the steps, 2 runs (85 atoms): 16,824 to 54,117 s each on 32 vCPUs (AMD EPYC, Intel Xeon).", "r²SCAN+rVV10 relaxation in our DFT code, with the learned potential PET-MAD choosing the steps, 12 runs (85 atoms): 379 to 3,400 s each on 32 vCPUs (AMD EPYC, Intel Xeon).", "r²SCAN+rVV10 single point in our DFT code, with a search for lower electronic states, 15 runs (85 atoms): 293 to 1,236 s each on 32 vCPUs (AMD EPYC, AMD EPYC 9755, Intel Xeon, Intel Xeon 6975P-C).", "search for the lowest product with the learned potential PET-MAD and D3(BJ) (85 atoms): 419 s on 16 vCPUs (Intel Xeon).", "rev-vdW-DF2 single point of a molecule in our DFT code, with a search for lower electronic states (21 atoms): 26 s on 16 vCPUs (AMD EPYC).", "RPBE single point of a molecule in our DFT code, with a search for lower electronic states (21 atoms): 19 s on 16 vCPUs (AMD EPYC).", "rev-vdW-DF2 single point in our DFT code, with a search for lower electronic states (64 atoms): 382 s on 16 vCPUs (AMD EPYC).", "RPBE single point in our DFT code, with a search for lower electronic states (64 atoms): 287 s on 16 vCPUs (AMD EPYC).", "rev-vdW-DF2 single point in our DFT code, with a search for lower electronic states, 2 runs (85 atoms): 357 to 359 s each on 32 vCPUs (AMD EPYC, AMD EPYC 9755).", "RPBE single point in our DFT code, with a search for lower electronic states, 2 runs (85 atoms): 177 to 334 s each on 32 vCPUs (AMD EPYC, AMD EPYC 9755).", "r²SCAN+rVV10 force constants by finite differences in our DFT code, 5 runs (85 atoms): 2,974 to 8,967 s each on 32 vCPUs (AMD EPYC, Intel Xeon, Intel Xeon 6975P-C).", "r²SCAN+rVV10 force constants by finite differences in our DFT code, 3 runs (21 to 64 atoms): 426 to 496 s each on 16 vCPUs (AMD EPYC).", "rev-vdW-DF2 single points on 3 structures in our DFT code, with a search for lower electronic states (85 atoms): 1,434 s on 32 vCPUs (Intel Xeon).", "RPBE single points on 3 structures in our DFT code, with a search for lower electronic states (85 atoms): 1,438 s on 32 vCPUs (AMD EPYC 9755)."]}